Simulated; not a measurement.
{"formula": "Zr5Cu4Zn", "space_group": "P4/mmm", "property": "orbital make-up of the electronic states", "method": {"name": "r²SCAN, with Löwdin's projections of the states", "program": "our DFT code", "known_error": "In our tests on 61 crystals, our DFT code and VASP agreed within 0.05 eV on a centre and 1 point on a share nine times in ten, but another choice of orbitals often changes a share by 10 to 60% of itself, and typically moves a centre by 0.1 eV, or by 0.3 for an early metal's d and 0.7 for a metal's p."}, "notes": ["Our DFT code projects the states on free atoms' orbitals, made orthogonal by Löwdin's method, and our own script averages over energy, so counts and shares are approximate.", "A shell's centre is the mean energy of the middle 80% of its filled states, over all its element's atoms, and its marks are the means around their 10% and 90% points. Its count includes its share of the bonds, so a formally empty shell has one too.", "In our tests against measurement (in arXiv:1505.05245 and arXiv:2007.11150), r²SCAN put the d states of Zn and Cd 1.6 to 3.2 eV too high.", "Energies are from the Fermi level, and states are counted down to −12 eV, or −17 for Zr 4d and Zn 3d. A shell may have gaps between its marks, so its centre is a mean and needn't be a level. Weight in a distant band can pull a mark far out, and the centre too.", "Densities of states are of both spins, and are converged to about 5%, except beside narrow peaks and in dips. Those at the Fermi level are averaged over about 0.1 eV, so beside a steep edge they take in its tail.", "The rest of the states lies in shells that aren't named, such as most elements' outer s, or in no orbital, as between the atoms. Most metals' empty p shells aren't projected on, so their neighbours' counts and shares take in part of that weight.", "The remaining notes are on the crystal's structure and ground state.", "r²SCAN can give a metal moments that are too large, or that the real one lacks, and can choose the wrong order."], "caution": "The crystal's structure or ground state is in some doubt; see the notes after the results.", "structure": {"cell": {"a": 3.265, "c": 16.454}, "sites": [["Zr", "1a", 0, 0, 0], ["Zr", "2g", 0, 0, 0.1983], ["Zr", "2g", 0, 0, 0.3961], ["Cu", "2h", 0.5, 0.5, 0.0975], ["Cu", "2h", 0.5, 0.5, 0.2999], ["Zn", "1d", 0.5, 0.5, 0.5]], "relaxed_in": "r²SCAN", "starting_structure": "a calculated one from the Alexandria database"}, "values": {"filled_shells": {"Zr 4d": {"electrons_per_atom": 3.3, "centre_eV": -1.91, "lower_mark_eV": -4.4, "upper_mark_eV": -0.3}, "Cu 3d": {"electrons_per_atom": 9.6, "centre_eV": -3.33, "lower_mark_eV": -3.9, "upper_mark_eV": -2.5}, "Zn 3d": {"electrons_per_atom": 9.9, "centre_eV": -7.25, "lower_mark_eV": -7.4, "upper_mark_eV": -7.1}}, "states_at_the_fermi_level_per_eV_per_atom": 0.6, "mean_states_per_eV_per_atom_in_ranges_from_the_fermi_level": {"−1.5 to 0 eV": 0.82, "−0.3 to 0 eV": 0.81, "0 to 0.3 eV": 0.55, "0 to 1.5 eV": 0.72}, "shares_at_the_fermi_level_percent": {"Zr 4d": 71, "Cu 3d": 8, "the rest": 21}, "states_at_the_fermi_level_per_eV_per_atom_of_its_element": {"Zr 4d": 0.85, "Cu 3d": 0.11, "Zn 3d": 0.01}}, "ground_state": {"method": "r²SCAN", "program": "our DFT code", "energy_above_hull_meV_per_atom": 44, "magnetic_order": "ferromagnetic", "kind_of_order_is_decided_in_this_method": false}, "notes_on_the_results": {"notes": ["Within 1.5 eV of the Fermi level the density of states, per eV and atom and averaged over about 0.1 eV, is highest (1.05) at +0.50 eV. Within 1.5 eV of the Fermi level it is lowest (0.53) at +0.15 eV.", "The remaining notes are on the crystal's structure and ground state.", "The magnetic order is undecided, since the lowest states are too close to rank with confidence."]}, "run_times": {"this_property": ["Our DFT code, r²SCAN single point with density of states (10 atoms, 363 k-points, 1,600-point k-mesh for the density of states, spin-polarised): 46 s on 16 vCPUs (AMD EPYC)."]}}